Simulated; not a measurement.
{"formula": "KMnTiSe3", "space_group": "P-1", "property": "band gap", "method": {"name": "HSE06, without phonons or spin–orbit coupling", "program": "dft", "known_error": "In our tests on 44 magnetic insulators of 3d metals, HSE06 missed the measured gap, mostly an edge of absorption, by 0.7 eV on average, and was usually too wide."}, "notes": ["The least direct gap is taken within one spin.", "HSE06 can hold up moments and open a false gap in a compound that is really a metal, as many with one d electron or a mixed valence are.", "Coordinates of k are in the reciprocal axes of the conventional cell.", "The remaining notes are on the crystal's structure and ground state.", "r²SCAN can choose the wrong magnetic order, or give one to a crystal that really has none."], "values": {"band_gap_eV": 1.56, "gap_type": "between opposite spins", "valence_top_at": "Γ", "conduction_bottom_at": "zone-boundary point k = (0.5, 0, 0)", "least_direct_gap_eV": 1.65, "least_direct_gap_at": "zone-boundary point k = (0.5, 0, 0)"}, "structure": {"cell": {"a": 7.673, "b": 7.751, "c": 10.958, "alpha": 69.47, "beta": 84.55, "gamma": 75.04}, "sites": [["K", "2i", 0.4957, 0.0029, 0.2527], ["K", "2i", 0.4969, 0.4994, 0.2488], ["Mn", "2i", 0.064, 0.355, 0.7439], ["Mn", "2i", 0.0697, 0.8533, 0.7613], ["Ti", "1a", 0, 0, 0], ["Ti", "1c", 0, 0.5, 0], ["Ti", "2i", 0.0031, 0.2452, 0.5101], ["Se", "2i", 0.1322, 0.3423, 0.2501], ["Se", "2i", 0.1411, 0.8436, 0.2487], ["Se", "2i", 0.234, 0.2147, 0.9495], ["Se", "2i", 0.2342, 0.921, 0.5513], ["Se", "2i", 0.2398, 0.4236, 0.543], ["Se", "2i", 0.2455, 0.7085, 0.9591]], "relaxed_in": "r²SCAN", "starting_structure": "a calculated one from the Alexandria database"}, "ground_state": {"method": "r²SCAN", "program": "dft", "energy_above_hull_meV_per_atom": 40, "band_gap_eV": 0.35, "magnetic_order": "ferrimagnetic"}, "notes_on_the_results": {"notes": ["The valence top is in the spin of the negative moments, and the conduction bottom in the other.", "The remaining notes are on the crystal's structure and ground state.", "The crystal's relaxation began in space group Cmcm with 12 atoms in the primitive cell, and didn't keep that symmetry.", "Its opposed Mn and Ti moments are equal, as in an antiferromagnet, and it counts as ferrimagnetic only because no symmetry relates their sites.", "Against the structure on which the magnetic orders were first compared, the lowest one's relaxation shifts atoms by up to 0.12 Å."]}, "run_times": {"this_property": ["HSE06 single point with band energies (24 atoms, 18 k-points, bands at 10 k-points, spin-polarised): 2.7 min on 32 vCPUs (AMD EPYC)."]}}